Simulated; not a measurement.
{"film": "amorphous InGaZnO₄ (cooled at 3 K/ps)", "defect": "one added H", "method": "Plane-wave PAW DFT in VASP 6.6.1, with the potentials In_d, Ga_d_GW, Zn, O and H, at 450 eV, in a periodic amorphous cell of about 72 metal atoms, made self-consistent at the one k-point (¼, ¼, ¼). Each run begins with a rough one in PBEsol, which in a charged cell gives a BRMIX warning, as it starts from neutral atoms. Every run is a single point at a structure that r²SCAN relaxed in our DFT code, in a cell that a learned potential had quenched. A defect's structure is a minimum from a search about one site. It needn't be the lowest there, nor its charge the stable one. The cell has one defect for about 100 O, and a uniform background cancels any charge. Its O are matched to the perfect film's by the least movement, which also names any vacant site, and a distance from the defect is from the nearest of that site and its H. r²SCAN and LAK are meta-GGAs, and HSE06 is a screened hybrid. A shift is a core electron's binding energy, as XPS sees it, less its element's mean in the perfect cell. An initial-state shift has no hole, and is that of the depth of r²SCAN's 1s level, for the metals too. A shift with the hole comes from the cost in total energy of taking an electron from one atom's O 1s, In 3d, Ga 2p or Zn 2p shell and out of the cell, while the valence electrons relax, without spin, and the atoms and the other core electrons are held. That cost less the 1s level's depth is set against its mean over eight O, or two atoms of that metal, drawn at random from the perfect cell, and the difference is added to the initial-state shift. A defect's cell is aligned with the perfect one on the levels of the half of the atoms that lie furthest from the defect. The atoms described are any hydroxyl's O, the nearest metal to any H on metal and, where electrons are trapped, the nearby metal or pair of metals whose spheres gain most s electrons in r²SCAN. Beside an H, those must also match the metals that hold the electrons in our DFT code. If that leaves no O or no metal, the most changed one is added, which is that within 4 Å whose 1s level the defect moves most, up or down. In, Ga and Zn count as bonded to O within 2.65, 2.35 and 2.5 Å, and to H within 2.45, 2.2 and 2.25, and H to O within 1.3.", "film's_making": "The film is modelled by 8 cubic, periodic and stoichiometric cells of 168 atoms, with no surface and no hydrogen of their own. A learned potential cooled each from a melt, at 3 K/ps from 1,900 to 700 K, at no pressure. r²SCAN relaxed the cells to zero pressure, though a cube keeps a shear stress of about 1 GPa, and aged them: it put a vacancy (neutral, and +2) or a proton at each O, or a hydride beside each metal atom, relaxed, undid that and relaxed again, and kept any form that was over 0.04 eV lower with no O–O or metal–metal bond. A wider search can still find lower ones. A sputtered or ALD film isn't made so, and its structure may differ.", "known_errors": "An initial-state shift can have the wrong sign beside a defect: in our first 450 or so defects, r²SCAN's hole added 0.4 to 1.0 eV at a hydroxyl, and took 0.3 to 1.0 eV from a metal with trapped electrons, 0.2 ± 0.1 from a hydride's metal and 0.1 ± 0.2 from an O beside a vacancy. Beside a charged defect that was alone, with no free carriers, the shifts would be roughly 0.2 eV higher for each positive charge and lower for each negative one, which can be 100% of them, and that isn't added. The few drawn atoms leave the zero of the shifts with a hole unsure by about 0.04 eV, or 8% of a shift of 0.5 eV. In five defects' cells, a cutoff of 600 eV or four k-points moved r²SCAN's shifts by at most 0.01 eV, or 2% of their mean size. Between gases, such shifts were within about 5% of those of PySCF with all electrons, though each metal had only two or three gases. No larger cell was tried, and no second code has repeated a film.", "lab_check": "Against hydroxyls' measured O 1s shifts in eight crystalline hydroxides and oxyhydroxides, r²SCAN's were 14% (0.16 eV) off on average, mostly too small, which passes our bar of 25%. LAK's and HSE06's were 12% off. In amorphous InGaZnO₄, ZnGa₂O₄ and ZnAl₂O₄, seven separations of O 1s from a metal's line, less the same in that metal's own oxide, were 92% (0.23 eV) off in r²SCAN, which misses that bar, though the sources themselves scatter by 0.1 to 0.3 eV. The shifts of metal–metal bonds in GaSe and InSe had the right sign and were 33% too small, but are too few for a test. No shift at a vacancy or a hydride was checked.", "series": "XPS shifts: added H atoms in amorphous InGaZnO₄ (cooled at 3 K/ps)", "cell": {"name": "cell 5, site 73, from a later search", "atoms_with_no_defect": "In24 Ga24 Zn24 O96", "side_Å": 12.88, "film's_density_g/cm³": 5.88}, "charge": "+1", "hydrogen_is": "a hydroxyl", "atoms_within_4_Å_of_the_defect_or_described_below,_by_their_numbers_in_this_cell,_xyz_in_Å": "H 168: 0.00 0.00 0.00; O 136: -0.47 0.53 0.75; O 85: 0.84 -0.72 -1.00; Zn 65: -1.80 1.48 -0.23; Zn 50: 1.01 1.44 1.63; Zn 67: -1.17 -0.88 2.03; Ga 31: 2.58 -0.27 -0.36; O 98: -2.16 0.20 -1.65; O 141: -0.35 -2.53 1.36; In 6: 0.55 -2.85 -0.46; In 2: -0.57 -0.93 -2.80; O 123: 2.66 0.48 1.37; O 125: 1.00 3.01 0.27; O 144: -1.44 -2.52 -1.62; O 73: -3.04 -0.74 1.32; O 80: -0.30 1.14 -3.24; O 158: -0.06 -0.30 3.54; O 99: 3.02 -1.98 0.20; In 1: 1.74 1.14 -2.99; In 14: -3.28 -1.38 -0.85; O 74: -1.54 2.95 -1.66; O 131: 3.25 0.77 -1.70", "about_this_form": ["The film doesn't go back once this defect is undone, so its changes include a lasting rearrangement."], "atoms": [{"line": "O 1s of atom 136", "is": "a hydroxyl's O", "neighbours_(and_how_many_O_each_metal_has)": "Zn at 1.90 Å (4 O), Zn at 1.95 Å (4 O), Zn at 2.03 Å (5 O); H at 1.032 Å", "from_the_defect_Å": 1.03, "in_the_perfect_film": "Zn at 1.89 Å (5 O), Zn at 1.94 Å (4 O), Zn at 1.99 Å (5 O), Zn at 2.10 Å (5 O)", "moved_from_there_Å": 0.86, "initial-state_shift_in_r²SCAN_eV": 0.6, "of_which_the_change_from_the_perfect_film_eV": 0.97, "shift_with_the_hole_eV": {"r²SCAN": 1.09, "LAK": 1.15, "HSE06": 1.07}}, {"line": "Zn 2p of atom 65", "is": "the most changed metal within 4 Å", "neighbours": "O at 1.90, 1.94, 1.98 and 2.06 Å; nearest metal Ga at 2.74 Å", "from_the_defect_Å": 2.34, "in_the_perfect_film": "O at 1.89, 2.04, 2.09, 2.15 and 2.33 Å; nearest metal Ga at 2.87 Å", "moved_from_there_Å": 1.43, "initial-state_shift_in_r²SCAN_eV": 0.47, "of_which_the_change_from_the_perfect_film_eV": 0.61, "shift_with_the_hole_eV": {"r²SCAN": 0.39, "LAK": 0.43, "HSE06": 0.42}}], "other_atoms_within_4_Å": {"columns": "the atom (and its neighbours), its distance from the defect in Å, its initial-state shift in r²SCAN, and the change in that from the perfect film, in eV", "rows": ["O 85 (In2Ga, was In2GaZn) 1.50 -0.04 0.00", "Zn 50 (4 O) 2.40 0.17 -0.38", "Zn 67 (5 O) 2.50 -0.49 -0.31", "Ga 31 (4 O) 2.62 0.08 -0.01", "O 98 (In2GaZn) 2.73 -0.43 0.14", "O 141 (InGaZn) 2.90 -0.41 -0.12", "In 6 (5 O) 2.94 -0.23 0.01", "In 2 (6 O) 3.01 -0.23 -0.17", "O 123 (In2GaZn) 3.03 0.26 -0.16", "O 125 (InZn3) 3.18 -0.19 0.10", "O 144 (In3Ga) 3.32 0.08 0.03", "O 73 (In2GaZn) 3.40 -0.13 0.04", "O 80 (In2Ga, was In2GaZn) 3.45 -0.87 -0.36", "O 158 (InGaZn, was InGaZn2) 3.56 -0.16 -0.55", "O 99 (InGaZn) 3.62 0.03 -0.02", "In 1 (5 O) 3.64 0.00 0.00", "In 14 (6 O) 3.66 -0.28 -0.04", "O 74 (In2GaZn, was In2Ga) 3.72 0.16 0.67", "O 131 (InGaZn) 3.75 0.30 -0.01"]}, "initial-state_shifts_in_r²SCAN_of_the_cell's_95_O_other_than_a_hydroxyl's": {"mean_change_from_the_perfect_film_of_the_12_within_4_Å_eV": -0.02, "greatest_eV": {"here": 0.66, "at_the_same_sites_in_the_perfect_film": 0.79}, "number_over_+0.8_eV": {"here": 0, "at_the_same_sites_in_the_perfect_film": 0}}, "rough_addition_to_the_shifts_beside_the_defect_if_it_were_alone,_with_no_background_or_free_carriers,_as_a_point_charge_in_the_film's_calculated_static_permittivity_eV": 0.2, "mean_seconds_for_one_hole_on_16_vCPUs,_with_the_last_two_starting_from_r²SCAN's_orbitals": {"the start in PBEsol": 236, "r²SCAN": 354, "LAK": 387, "HSE06": 2600}, "run_times": ["r²SCAN ground state, with core levels and field gradients, in VASP, 2 runs (168 to 169 atoms): 573 to 863 s each on 16 vCPUs (AMD EPYC).", "single points with a core hole in r²SCAN, then LAK, then HSE06, in VASP, 2 runs (169 atoms): 3,561 to 3,598 s each on 16 vCPUs (Intel Xeon).", "LAK ground state, with core levels and field gradients, in VASP (169 atoms): 623 s on 16 vCPUs (Intel Xeon).", "HSE06 ground state, with core levels and field gradients, in VASP (169 atoms): 3,034 s on 16 vCPUs (AMD EPYC)."]}